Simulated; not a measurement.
{"formula": "FrFeTe2", "space_group": "Immm", "property": "refractive index and optical absorption", "method": {"name": "r²SCAN+rVV10 by independent particles, moved to HSE06's gap, without excitons, local fields, phonons or spin–orbit coupling", "program": "dft", "known_error": "We have no test on magnets, and in our tests on 54 other crystals with direct gaps over 1.2 eV, it missed the refractive index measured below the gap by 3% on average."}, "notes": ["In a magnet one shift for all transitions is crude, and those within an ion's own shell, which colour many such crystals, are missing. If p, d or f levels of Te form a band edge, spin–orbit coupling mixes them, which can brighten a weak or forbidden transition, though not one that parity forbids.", "HSE06 can open a false gap in a magnetic chalcogenide, pnictide or intermetallic compound of V, Cr, Fe, Co or Ni that is really a metal, or make a real gap far too wide: in one of our tests three times the measured one.", "The onsets share the error of HSE06's gap. In our tests on 44 magnetic insulators of 3d metals, HSE06 missed the measured gap, mostly an edge of absorption, by 0.7 eV on average, and was usually too wide.", "The remaining notes are on the crystal's structure and ground state.", "Nearly all the compounds of Fr from which the hull is built are copies of like elements' compounds, so a missing competing phase is likelier than usual.", "r²SCAN's large moments can open a gap in a chalcogenide or pnictide of Fe, Co or Ni that is really a metal, as FeSe is, though a real gap may also be over twice as wide.", "r²SCAN+rVV10 can choose the wrong magnetic order, or give one to a crystal that really has none."], "structure": {"cell": {"a": 6.121, "b": 7.926, "c": 12.669}, "sites": [["Fr", "4i", 0, 0, 0.3331], ["Fe", "4e", 0.2486, 0, 0], ["Te", "4g", 0, 0.2587, 0], ["Te", "4j", 0.5, 0, 0.1615]], "relaxed_in": "r²SCAN+rVV10", "starting_structure": "a guess, made by putting other elements into another crystal's structure, with its cell estimated from like compounds, by learned potentials and a fit to DFT's volumes"}, "values": {"refractive_index_at_long_wavelengths": 2.64, "electronic_permittivity": 6.98, "refractive_index_at_589_nm": 3.61, "refractive_index_at_589_nm_by_polarisation": {"along a": 4.34, "along b": 3.14, "along c": 3.24}, "birefringence_at_long_wavelengths": 0.313, "birefringence_at_589_nm": 1.198, "abbe_number": null, "onset_of_direct_absorption_at_1_per_μm_eV": 1.7, "onset_above_band_gap_eV": 0.35, "onset_of_direct_absorption_at_10_per_μm_eV": 1.96, "direct_absorption_at_589_nm_per_μm": 26, "efficiency_of_an_ideal_solar_cell_0.5_μm_thick_by_direct_absorption_percent": 21.4}, "ground_state": {"method": "r²SCAN+rVV10", "program": "dft", "energy_above_hull_meV_per_atom": 0, "magnetic_order": "antiferromagnetic"}, "notes_on_the_results": {"notes": ["Every transition is moved up by 0.66 eV, which makes the least direct gap 1.67 eV, as in HSE06. The band gap in HSE06 is 1.35 eV, and without phonons nothing is absorbed between the two.", "The transition across r²SCAN+rVV10's least direct gap, at Γ, is forbidden or nearly so: its Kane energy 2|p|²/m is under 0.01 eV. The first transition at that point whose mean Kane energy is 1 eV or more lies 2.39 eV higher.", "The polarisations' onsets lie close together: their spread, from where one reaches 1 per μm to where all do, is 0.06 eV.", "Up to 9 eV, the mean ε₂, smoothed by 0.1 eV, has peaks of 9.2 at 2.2 eV and 6.2 at 6.8 eV.", "Light of 589 nm lies above the direct gap, so the index there is the real part of a complex one, which we haven't tested and which can change fast with the wavelength. The mean index doesn't rise from 656 nm to 486, where it is 3.61 and 2.41, so it has no Abbe number.", "Sunlight (AM1.5G) offers 34.7 mA/cm² above the band gap of 1.35 eV, of which a film 500 nm thick on a mirror, with no reflection at its front, absorbs 22.3 by direct transitions. With only the radiative loss of a perfect absorber with that gap, a film's efficiency would be 21.4%. With so indirect a gap a real film also absorbs with a phonon's help, as silicon does, and could be far more efficient."]}, "run_times": {"this_property": ["HSE06 single point with band energies (8 atoms, 32 k-points, bands at 6 k-points, spin-polarised): 26 s on 32 vCPUs (AMD EPYC).", "r²SCAN+rVV10 single point with independent-particle optics, 2 runs (8 atoms, 135 k-points, spin-polarised): 34 s (1 k-point for the optics, 25 empty bands) and 8.0 min (62 empty bands, k·p interpolation between the k-points) on 16 vCPUs.", "Together these used 2.5 vCPU-hours."]}}